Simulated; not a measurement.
{"material": "W(110) on SrO(001) (rock salt structure)", "family": "metal films on oxides and halides", "design": {"metal": "W(110)", "substrate": "SrO(001)"}, "interface": "W(110) on SrO(001) (rock salt structure)", "metal_structure": "bcc", "model": "A clean film on a clean face, at 0 K. It is strained to a common cell with at least six of its atoms to a layer, and never to a smaller one or a multiple of that, even where the two lattices match, so it usually meets the face at many different sites. The work of adhesion is the work to part them, or twice the metal's surface energy if that is less. The contact angle follows from it by the Young–Dupré equation.", "method": "r²SCAN+rVV10 with PAW at 450 eV, in the DFT code. The learned potential PET-MAD searched for the face's reconstruction and the film's placing, and DFT relaxed the lowest that it found, with the ceramic's lower half held and the film's outer layers rigid. There is no dipole correction. Each material's crystal and surface energy, and an insulator's band edges, were calculated once beforehand, and aren't among this design's timed runs.", "check_against_measurements": {"summary": "The work of adhesion was compared with published wetting, mostly read at second hand (Harding 1970, Ogino 1973, Li 1992, Gladkikh 2015, and others). Nearly all is of liquid drops, whose works were divided by 0.78, the median ratio of the liquids' measured tensions to the calculated surface energies. On 46 pairs, changes were 0.73 J/m² off, against 0.84 for predicting none, but changes of substrate alone were no better than predicting none, and Fe, Co and Ni on silica came out about 1 J/m² too low. So the least change is supported only for a change of metal. A single contact angle, fitted to all pairs, does better, at 0.60. Pairs that reacted in the laboratory were left out, though some are allowed here, such as Ti on MgO. The angle was not scored, and the height and the barrier are unchecked. Three pairs that were found later, on Y₂O₃ and BaTiO₃, were missed by 0.4 to 0.6 J/m², and leave those figures nearly as they are. Only 16 of the listed crystals were compared, so the rest are unchecked, as are films of Sb, Bi and compounds.", "properties": {"work of adhesion": {"bar": "missed, with an error in a change of 0.73 J/m² where at most 0.45 was allowed, and 73% of signs right where 80% were needed", "least_change_taken_as_resolved": "0.8 J/m²"}}, "failed": {"a work of adhesion's change between two substrates": "an error in a change of 0.68 J/m², against a bar of 0.45 and 0.60 for predicting no change"}}, "work_of_adhesion_J_per_m2": 1.25, "work_to_part_J_per_m2": 1.25, "work_to_part_before_sides_relax_J_per_m2": 2.56, "work_to_part_by_PET_MAD_J_per_m2": 0.87, "given_back_as_sides_relax_J_per_m2": {"film": 0.7, "ceramic": 0.6}, "contact_angle_degrees": 133, "metal_surface_energy_J_per_m2": 3.91, "ceramic_surface_energy_mean_of_both_faces_J_per_m2": 0.76, "first_layer_above_highest_ceramic_atom_angstrom": 2.38, "first_layer_to_nearest_ceramic_atom": {"W–O": {"least_angstrom": 1.95, "mean_angstrom": 3.25, "film_atoms": 13, "film_atoms_near_the_least": 3, "near_means_within_angstrom": 0.35}, "W–Sr": {"least_angstrom": 3.12, "mean_angstrom": 3.38, "film_atoms": 13, "film_atoms_near_the_least": 8, "near_means_within_angstrom": 0.35}}, "in_the_top_angstrom_of_a_cell_of_the_bare_face": "1 Sr and 1 O", "area_angstrom2": 92.5, "film_principal_strains": [0.0183, -0.0114], "angle_as_laid_between_film_shortest_in_plane_bond_and_face_shortest_repeat_degrees": 24.0, "k_mesh": [3, 2, 1], "electron_barrier_with_HSE06_edges_eV": 1.57, "ceramic_HSE06_gap_on_its_mesh_eV": 4.79, "barrier_range_over_the_middle_atoms_eV": 0.93, "barrier_definition": "The bulk's HSE06 conduction edge, lined up on the electrostatic potential at the slab's middle atoms, less the slab's r²SCAN+rVV10 Fermi level. The range is the span of those atoms' line-ups. That span is between single sites of a thin, relaxed slab, and isn't the mean's error. In 173 test designs the innermost atoms alone moved the mean by at most about 0.25 eV.", "bulk_HSE06_and_r2SCAN_edges_seconds_on_16_CPUs": 6, "structure_relaxed_by_PET_MAD": {"cell_angstrom": [[3.635, 7.269, 0.0], [-10.904, 3.635, 0.0], [0.0, 0.0, 28.567]], "elements": ["O", "O", "O", "O", "O", "O", "O", "Sr", "Sr", "Sr", "Sr", "Sr", "Sr", "Sr", "O", "O", "O", "O", "O", "O", "O", "Sr", "Sr", "Sr", "Sr", "Sr", "Sr", "Sr", "O", "O", "O", "O", "O", "O", "O", "Sr", "Sr", "Sr", "Sr", "Sr", "Sr", "Sr", "O", "O", "O", "O", "O", "O", "O", "Sr", "Sr", "Sr", "Sr", "Sr", "Sr", "Sr", "W", "W", "W", "W", "W", "W", "W", "W", "W", "W", "W", "W", "W", "W", "W", "W", "W", "W", "W", "W", "W", "W", "W", "W", "W", "W", "W", "W", "W", "W", "W", "W", "W", "W", "W", "W", "W", "W", "W", "W", "W", "W", "W", "W", "W", "W", "W", "W", "W", "W", "W", "W"], "positions_angstrom": [[-5.452, 5.451, 5.555], [-5.452, 9.086, 5.555], [-1.817, 5.451, 5.555], [-1.817, 9.086, 5.555], [-9.087, 5.451, 5.555], [1.817, 5.451, 5.555], [-1.817, 1.817, 5.555], [-7.27, 3.634, 5.5], [-7.27, 7.269, 5.5], [-3.635, 3.634, 5.5], [-3.635, 7.269, 5.5], [-7.27, 10.904, 5.5], [-0.0, 3.634, 5.5], [-0.0, 7.269, 5.5], [-7.27, 3.635, 8.036], [-7.27, 7.27, 8.036], [-3.635, 3.635, 8.036], [-3.635, 7.27, 8.036], [0.0, 0.0, 8.036], [0.0, 3.635, 8.036], [0.0, 7.27, 8.036], [-5.452, 5.452, 8.036], [-5.452, 9.087, 8.036], [-1.817, 5.452, 8.036], [-5.452, 1.817, 8.036], [-9.087, 5.452, 8.036], [1.817, 5.452, 8.036], [-1.817, 1.817, 8.036], [-5.453, 5.452, 10.69], [-5.365, 9.088, 10.736], [-1.823, 5.46, 10.703], [-5.538, 1.815, 10.734], [-9.08, 5.444, 10.703], [1.775, 5.411, 10.662], [-1.774, 1.858, 10.665], [-7.267, 3.633, 10.552], [-7.284, 7.263, 10.642], [-3.621, 3.641, 10.642], [-3.637, 7.27, 10.552], [0.006, 0.015, 10.633], [-0.0, 3.634, 10.54], [-0.005, 7.254, 10.634], [-7.135, 3.517, 13.96], [-7.269, 7.208, 13.027], [-3.628, 3.699, 13.027], [-3.753, 7.389, 13.958], [-10.898, 3.693, 13.034], [0.007, 3.635, 13.916], [0.002, 7.212, 13.033], [-5.451, 5.452, 13.322], [-5.661, 9.066, 13.373], [-1.841, 5.456, 13.421], [-1.605, 9.103, 13.372], [-9.061, 5.446, 13.42], [1.864, 5.539, 13.288], [-1.859, 1.731, 13.289], [-14.743, 11.11, 15.9], [-16.752, 13.129, 16.502], [-8.37, 8.394, 16.471], [-10.348, 10.336, 16.415], [-12.31, 12.316, 16.502], [-14.318, 14.342, 15.901], [-16.228, 16.242, 16.521], [-7.808, 11.471, 16.414], [-9.788, 13.414, 16.472], [-11.714, 15.392, 16.453], [-17.344, 10.054, 16.453], [-7.26, 14.544, 15.845], [-12.832, 9.204, 16.522], [-15.093, 9.639, 18.594], [-16.996, 11.595, 18.59], [-8.692, 6.867, 18.609], [-10.61, 8.812, 18.596], [-12.608, 10.777, 18.603], [-14.528, 12.723, 18.568], [-16.449, 14.669, 18.603], [-8.104, 9.931, 18.604], [-10.047, 11.878, 18.605], [-12.061, 13.85, 18.59], [-13.962, 15.806, 18.593], [-7.542, 12.998, 18.595], [-9.461, 14.943, 18.61], [-14.808, 11.185, 20.832], [-16.765, 13.142, 20.832], [-8.378, 8.389, 20.832], [-10.335, 10.346, 20.832], [-12.292, 12.303, 20.832], [-14.249, 14.26, 20.832], [-16.206, 16.218, 20.832], [-7.818, 11.464, 20.832], [-9.776, 13.422, 20.832], [-11.733, 15.379, 20.832], [-17.324, 10.067, 20.832], [-7.259, 14.54, 20.832], [-12.851, 9.228, 20.832], [-15.088, 9.647, 23.067], [-17.045, 11.604, 23.067], [-8.657, 6.851, 23.067], [-10.614, 8.808, 23.067], [-12.571, 10.766, 23.067], [-14.529, 12.723, 23.067], [-16.486, 14.68, 23.067], [-8.098, 9.927, 23.067], [-10.055, 11.884, 23.067], [-12.012, 13.841, 23.067], [-13.969, 15.798, 23.067], [-7.539, 13.002, 23.067], [-9.496, 14.959, 23.067]]}, "structure_relaxed_by_DFT": {"cell_angstrom": [[3.635, 7.269, 0.0], [-10.904, 3.635, 0.0], [0.0, 0.0, 28.567]], "elements": ["O", "O", "O", "O", "O", "O", "O", "Sr", "Sr", "Sr", "Sr", "Sr", "Sr", "Sr", "O", "O", "O", "O", "O", "O", "O", "Sr", "Sr", "Sr", "Sr", "Sr", "Sr", "Sr", "O", "O", "O", "O", "O", "O", "O", "Sr", "Sr", "Sr", "Sr", "Sr", "Sr", "Sr", "O", "O", "O", "O", "O", "O", "O", "Sr", "Sr", "Sr", "Sr", "Sr", "Sr", "Sr", "W", "W", "W", "W", "W", "W", "W", "W", "W", "W", "W", "W", "W", "W", "W", "W", "W", "W", "W", "W", "W", "W", "W", "W", "W", "W", "W", "W", "W", "W", "W", "W", "W", "W", "W", "W", "W", "W", "W", "W", "W", "W", "W", "W", "W", "W", "W", "W", "W", "W", "W", "W"], "positions_angstrom": [[-5.452, 5.451, 5.555], [-5.452, 9.086, 5.555], [-1.817, 5.451, 5.555], [-1.817, 9.086, 5.555], [-9.087, 5.451, 5.555], [1.817, 5.451, 5.555], [-1.817, 1.817, 5.555], [-7.27, 3.634, 5.5], [-7.27, 7.269, 5.5], [-3.635, 3.634, 5.5], [-3.635, 7.269, 5.5], [-7.27, 10.904, 5.5], [-0.0, 3.634, 5.5], [-0.0, 7.269, 5.5], [-7.27, 3.635, 8.036], [-7.27, 7.27, 8.036], [-3.635, 3.635, 8.036], [-3.635, 7.27, 8.036], [0.0, 0.0, 8.036], [0.0, 3.635, 8.036], [0.0, 7.27, 8.036], [-5.452, 5.452, 8.036], [-5.452, 9.087, 8.036], [-1.817, 5.452, 8.036], [-5.452, 1.817, 8.036], [-9.087, 5.452, 8.036], [1.817, 5.452, 8.036], [-1.817, 1.817, 8.036], [-5.45, 5.453, 10.672], [-5.36, 9.095, 10.708], [-1.82, 5.459, 10.686], [-5.539, 1.811, 10.709], [-9.08, 5.447, 10.686], [1.776, 5.411, 10.634], [-1.771, 1.86, 10.634], [-7.264, 3.638, 10.574], [-7.278, 7.271, 10.626], [-3.622, 3.635, 10.626], [-3.637, 7.268, 10.575], [-0.0, 0.013, 10.614], [0.002, 3.636, 10.557], [0.005, 7.258, 10.614], [-7.113, 3.521, 13.942], [-7.264, 7.222, 12.986], [-3.632, 3.687, 12.986], [-3.781, 7.382, 13.941], [-10.909, 3.705, 12.982], [0.006, 3.636, 13.928], [0.015, 7.203, 12.982], [-5.448, 5.454, 13.321], [-5.652, 9.095, 13.35], [-1.83, 5.447, 13.381], [-1.607, 9.081, 13.35], [-9.065, 5.46, 13.381], [1.87, 5.541, 13.285], [-1.861, 1.731, 13.284], [-14.751, 11.112, 15.897], [-16.728, 13.153, 16.492], [-8.371, 8.382, 16.461], [-10.354, 10.342, 16.396], [-12.335, 12.287, 16.491], [-14.315, 14.329, 15.897], [-16.222, 16.23, 16.496], [-7.806, 11.465, 16.396], [-9.788, 13.425, 16.462], [-11.721, 15.373, 16.44], [-17.344, 10.068, 16.441], [-7.264, 14.538, 15.876], [-12.842, 9.211, 16.496], [-15.093, 9.645, 18.559], [-17.002, 11.587, 18.561], [-8.696, 6.868, 18.576], [-10.615, 8.805, 18.558], [-12.615, 10.768, 18.571], [-14.532, 12.72, 18.556], [-16.45, 14.673, 18.571], [-8.104, 9.928, 18.567], [-10.056, 11.878, 18.567], [-12.061, 13.854, 18.561], [-13.971, 15.796, 18.559], [-7.544, 13.001, 18.558], [-9.463, 14.938, 18.576], [-14.811, 11.183, 20.796], [-16.768, 13.14, 20.796], [-8.38, 8.387, 20.796], [-10.338, 10.344, 20.796], [-12.295, 12.301, 20.796], [-14.252, 14.258, 20.796], [-16.209, 16.216, 20.796], [-7.821, 11.462, 20.796], [-9.778, 13.42, 20.796], [-11.736, 15.377, 20.796], [-17.328, 10.065, 20.796], [-7.262, 14.538, 20.796], [-12.854, 9.226, 20.796], [-15.091, 9.645, 23.031], [-17.048, 11.602, 23.031], [-8.66, 6.849, 23.031], [-10.617, 8.806, 23.031], [-12.574, 10.764, 23.031], [-14.532, 12.721, 23.031], [-16.489, 14.678, 23.031], [-8.101, 9.925, 23.031], [-10.058, 11.882, 23.031], [-12.015, 13.839, 23.031], [-13.972, 15.796, 23.031], [-7.542, 13.0, 23.031], [-9.499, 14.957, 23.031]]}, "notes_on_the_results": {"warnings": ["The ceramic's top, from which the height is taken, is at its highest O, and 0.78 Å above the bare face's. Of the atoms in its outer 1 Å, 3 of 7 O have risen by 0.83 to 0.84 Å, 7 of 7 Sr have risen by 0.12 to 0.22 Å and 4 of 7 O have sunk by 0.11 to 0.12 Å."]}, "run_times": ["search of a film's placings with PET-MAD (108 atoms): 52 s on 16 vCPUs (AMD EPYC).", "r²SCAN+rVV10 relaxation of a slab, 5 runs (52 to 108 atoms): 30 to 417 s each on 16 vCPUs (AMD EPYC).", "r²SCAN+rVV10 levels of a slab (108 atoms): 71 s on 16 vCPUs (AMD EPYC)."]}